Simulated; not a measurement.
{"formula": "Sc4AuSiN", "space_group": "Cmcm", "property": "Bader charges", "method": {"name": "r²SCAN, with Bader's analysis of the density", "program": "our DFT code", "known_error": "In our tests on over 100 crystals, our DFT code's and VASP's mean charges of an element differed by 0.01 e in the median, and by about 0.3 e at most, in perchlorates, where our DFT code's match a calculation with all the electrons."}, "notes": ["A Bader charge is not an oxidation state: in a salt it's usually smaller, and in an alloy it also counts how the atoms share the space.", "Our own script averages the atoms' charges, and gives any maximum of the density on a bond between two like atoms of a non-metal or metalloid to those atoms.", "Electrons between the atoms, as in an electride, count as an atom's unless the density has a maximum there.", "The values leave out spin–orbit coupling."], "structure": {"cell": {"a": 6.125, "b": 13.769, "c": 6.085}, "sites": [["Sc", "4c", 0, 0.0793, 0.25], ["Sc", "4c", 0, 0.4167, 0.25], ["Sc", "8d", 0.25, 0.25, 0], ["Au", "4c", 0, 0.8864, 0.25], ["Si", "4c", 0, 0.6172, 0.25], ["N", "4c", 0, 0.2513, 0.25]], "relaxed_in": "r²SCAN", "starting_structure": "a calculated one from the Alexandria database"}, "values": {"mean_charges_e": {"Sc": 1.61, "Au": -2.34, "Si": -2.15, "N": -1.95}, "mean_basin_volumes_Å3": {"Sc": 11.3, "Au": 35.7, "Si": 33.8, "N": 13.5}}, "ground_state": {"method": "r²SCAN", "program": "our DFT code", "energy_above_hull_meV_per_atom": 97, "magnetic_order": "none"}, "run_times": {"this_property": ["Our DFT code, r²SCAN single point with Bader charges (14 atoms, 420 k-points): 31 s on 16 vCPUs (Intel Xeon)."]}}